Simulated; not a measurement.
{"formula": "TaNi3", "space_group": "P2_1/m", "property": "optical response and colour of a metal", "method": {"name": "r²SCAN", "program": "dft", "known_error": "In our tests on 21 metals, its reflectance near 633 nm missed the measured one by 4 percentage points in the median, but by 19 to 28 in copper, TiN and AuAl₂, and in an earlier test by 38 in VN."}, "notes": ["The spectrum is that of independent particles, without local fields or spin–orbit coupling. The free electrons' damping isn't calculated, but taken as 0.1 eV. The transitions between bands are smeared by 0.1 eV, and their lifetimes, which would smooth peaks and dips, are left out.", "A reflectance is a flat surface's at normal incidence, and the colour is that of its mirror reflection in daylight. They and ε are means over polarisations. The film is free-standing and has that mean ε, and the sunlight is AM1.5G. The sphere is far smaller than the wavelength, and a value for a range is a mean over photon energy.", "The lowest plasmon is taken as the first energy at which ε₁ rises through zero with an ε₂ under 2, or under 5 if that zero is sharp. The strongest peak of energy loss can lie far higher. Over 8 eV ε₁ often grazes zero, so the plasmon can be many eV wide, and another zero could have counted. Its energy hasn't been tested against measurement."], "values": {"unscreened_plasma_energy_of_free_electrons_eV": 2.76, "least_unscreened_plasma_energy_over_polarisations_eV": 2.14, "polarisation_of_plasmon_and_onset": "in the direction in which the crystal conducts best", "lowest_plasmon_eV": 16.12, "interband_onset_eV": null, "reflectance_percent": {"450 nm": 58, "550 nm": 56, "633 nm": 56, "650 nm": 56}, "permittivity_at_633_nm": {"ε1": 12, "ε2": 30}, "interband_ε2": {"0.5 eV": 45, "0.75 eV": 37, "1 eV": 34, "1.25 eV": 31, "1.5 eV": 29, "2 eV": 29, "3 eV": 25, "5 eV": 11}, "colour_CIELAB": {"L*": 80, "a*": 0, "b*": -2, "C*": 2}, "sunlight_absorbed_by_an_opaque_piece_percent": 43, "daylight_through_a_10_nm_film_percent": 14, "width_of_hyperbolic_range_eV": 0.0, "absorption_of_a_small_sphere_in_water_um2_per_um3": {"400 to 700 nm": 8.2, "700 to 1350 nm": 3.3}, "mean_interband_ε2_from_800_to_2500_nm": 34}, "structure": {"cell": {"a": 4.5, "b": 5.073, "c": 8.562, "beta": 100.86}, "sites": [["Ta", "2e", 0.1122, 0.25, 0.3782], ["Ta", "2e", 0.2896, 0.25, 0.8725], ["Ni", "2e", 0.7013, 0.25, 0.1266], ["Ni", "2e", 0.8661, 0.25, 0.6238], ["Ni", "4f", 0.2053, 0.0013, 0.1233], ["Ni", "4f", 0.3864, 0.5026, 0.6268]], "relaxed_in": "r²SCAN", "starting_structure": "a calculated one from the Materials Project"}, "ground_state": {"method": "r²SCAN", "program": "dft", "energy_above_hull_meV_per_atom": 0, "magnetic_order": "none"}, "notes_on_the_results": {"notes": ["The free electrons' plasma energy is 2.76 eV (3.4 along b, 2.6 at 11° from a and 2.1 at 22° from c). The plasmon is given for light polarised in the direction in which the crystal conducts best. That polarisation's ε₁ first rises through zero at 0.54 eV, but with an ε₂ of 46 that is too damped to count as a plasmon. The lowest zero that is sharp, or has little loss, is the plasmon at 16.12 eV.", "For light polarised in the direction in which the crystal conducts best, the ε₂ of the transitions between bands is already over 1 at 0.3 eV, the lowest energy that is looked at, so no onset is given. A clear window, in which it stays under 1 just above the plasmon, is looked for only where the plasmon lies under 5 eV.", "At 633 nm, depending on the polarisation, the reflectance runs from 52 to 58%, a contrast of 6 points.", "The absorption of a small sphere of it in water has no strong, clear peak between 0.5 and 5 eV, but rises to 47 μm² per μm³ by 5 eV. The sphere's plasmon needs ε₁ near −3.5 and a small ε₂.", "From 2.64 eV to 3.25 eV, ε₁ is negative for one polarisation and positive for another, and that is the widest of several such stretches. But to count as hyperbolic it has to be larger in size than ε₂ in both, and no such range is 0.05 eV wide. Within that stretch it comes nearest at 2.94 eV, where ε is −5.1 + 26i along b and 5.5 + 28i at 28° from a."]}, "run_times": {"this_property": ["r²SCAN single point with independent-particle optics (16 atoms, 320 k-points, 142 empty bands): 49 min on 16 vCPUs (AMD EPYC)."]}}